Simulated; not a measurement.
{"formula": "BaV2O5(SeO3)", "space_group": "Pnma", "property": "relaxed structure and ground state", "method": {"name": "PBE", "program": "dft", "in_general": "The crystal is relaxed with density functional theory in a plane-wave PAW code, using PBE, a GGA functional, with spin. DFT starts from a learned potential's guess (PET-MAD or PET-OMat) where that lies near the starting structure, and from the starting structure too where the guess goes far. A few collinear magnetic orders are tried wherever a moment survives, and the relaxation keeps the starting symmetry unless such an order lowers it. All this is at 0 K, for perfectly ordered crystals, without zero-point energy, spin–orbit coupling, a Hubbard U or long-range dispersion forces."}, "structure": {"cell": {"a": 14.268, "b": 5.419, "c": 9.276}, "sites": [["Ba", "4c", 0.0787, 0.25, 0.2096], ["V", "4c", 0.2878, 0.25, 0.4508], ["V", "4c", 0.3358, 0.25, 0.0393], ["Se", "4c", 0.1052, 0.25, 0.791], ["O", "4c", 0.2734, 0.25, 0.1928], ["O", "4c", 0.3049, 0.25, 0.6209], ["O", "4c", 0.4474, 0.25, 0.0835], ["O", "4c", 0.4894, 0.25, 0.7349], ["O", "8d", 0.1121, 0.0021, 0.915], ["O", "8d", 0.1952, 0.0134, 0.4321]], "relaxed_in": "PBE", "starting_structure": "a measured one from the Crystallography Open Database", "before_relaxation": {"space_group": "Pnma", "cell": {"a": 13.929, "b": 5.379, "c": 8.985}, "sites": [["Ba", "4c", 0.0768, 0.25, 0.1924], ["V", "4c", 0.2851, 0.25, 0.4332], ["V", "4c", 0.3419, 0.25, 0.0232], ["Se", "4c", 0.1009, 0.25, 0.779], ["O", "4c", 0.2772, 0.25, 0.18], ["O", "4c", 0.3011, 0.25, 0.6082], ["O", "4c", 0.4542, 0.25, 0.073], ["O", "4c", 0.4826, 0.25, 0.74], ["O", "8d", 0.1099, 0.0047, 0.9034], ["O", "8d", 0.1913, 0.0127, 0.4135]]}}, "values": {"volume_Å3_per_atom": 14.94, "density_g_per_cm3": 4.13, "formation_energy_eV_per_atom": -2.149, "band_gap_eV": 1.85, "least_direct_gap_eV": 1.88, "magnetic_order": "none"}, "measured": ["Measured at an unlisted temperature: a = 13.929 Å, b = 5.379 Å and c = 8.985 Å (Yeon et al., Inorganic Chemistry, 2011; COD 4327889). The relaxed volume is 6.5% larger. In the measured cell, the relaxed fractional coordinates put every atom within 0.18 Å of its measured place."], "notes_on_the_results": {"notes": ["Relaxed BaV₂O₅(SeO₃): space group Pnma, 48 atoms in the primitive cell, 14.94 Å³ per atom, 4.13 g/cm³", "Neighbours: Ba has 12 O at 2.68 to 3.28 Å. V1 has 6 O (1 at 1.60, 4 at 1.85 to 2.00 and 1 at 2.40 Å) [VO₆ octahedron, uneven bonds, angles 81 to 102°]. V2 has 4 O (1 at 1.64, 1 at 1.68 and 2 at 1.80 Å) [VO₄ tetrahedron, angles 105 to 112°]. Se has 3 O (1 at 1.67 and 2 at 1.77 Å) [SeO₃ trigonal pyramid]. O1 has 2 V at 1.68 and 2.40 Å (143° apart) and 1 Ba at 2.78 Å. O2 has 1 V at 1.60 Å and 2 Ba at 3.28 Å. O3 has 1 V at 1.64 Å and 1 Ba at 2.68 Å. O4 has 1 Se at 1.67 Å and 2 Ba at 2.89 Å. O5 has 1 Se at 1.77 Å, 1 V at 2.00 Å (Se–O–V 132°) and 2 Ba at 3.08 and 3.26 Å. O6 has 2 V at 1.80 and 1.85 Å (132° apart) and 1 Ba at 2.94 Å. The shortest V–V distance is 3.34 Å and Ba–V 3.73 Å.", "DFT ends in this structure both from the starting structure and from a learned potential's guess.", "Formation energy: −2.149 eV per atom, from bcc Ba (space group Im-3m), bcc V (space group Im-3m), trigonal Se (space group P3_121) and O₂ molecules.", "Magnetism: no moments survive from a start with parallel spins.", "Band gap (PBE): 1.85 eV, indirect, from the zone-boundary point k = (0, 0.5, 0.5) to Γ. The least direct gap is 1.88 eV, at Γ. Here k is in the reciprocal axes of the conventional cell."]}, "run_times": {"this_calculation": ["The learned potential PET-OMat, first guess at the structure, which DFT may not use (48 atoms): 17 s on 4 vCPUs (AMD EPYC).", "PBE single point, 2 runs (48 atoms, 16 k-points, spin-polarised): 84 to 90 s each on 4 vCPUs (AMD EPYC).", "PBE single point (48 atoms, 60 k-points): 18 s on 16 vCPUs (Intel Xeon).", "PBE relaxation, 2 runs (48 atoms, 9 steps): 20 s (12 k-points) and 22 s (16 k-points) on 16 vCPUs.", "PBE single point with band energies, 2 runs (48 atoms, 16 k-points): 20 s (bands at 10 k-points) and 29 s (bands at 47 k-points) on 16 vCPUs (Intel Xeon).", "Together these used 42 vCPU-minutes."]}}